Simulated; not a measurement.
{"formula": "Yb3H8", "space_group": "P-31m", "property": "a calculation that gave no result", "of": {"calculation": "a calculation of field gradients", "settings": {"element": "H", "spin_orbit": false}}, "method": {"name": "a calculation of field gradients, for the crystal as relaxed in r²SCAN", "program": "dft"}, "notes": ["The remaining notes are on the crystal's structure and ground state.", "The measured crystal that matches it was made under high pressure, and may be only metastable at normal pressure.", "r²SCAN binds trivalent Yb too weakly, by about 0.6 eV for each Yb atom beyond its usual error, and divalent YbCl₂ by 0.4, in our tests against measurement. It also puts Yb's filled 4f levels too high, which narrows the gap of a compound of divalent Yb or closes it.", "r²SCAN can give a metal moments that are too large, or that the real one lacks, and can choose the wrong order."], "caution": "The crystal's structure or ground state is in some doubt; see the notes after the results.", "structure": {"cell": {"a": 6.291, "c": 9.006}, "sites": [["Yb", "1a", 0, 0, 0], ["Yb", "2c", "1/3", "2/3", 0], ["Yb", "6k", 0.3178, 0, 0.3233], ["H", "2e", 0, 0, 0.3756], ["H", "4h", "1/3", "2/3", 0.2552], ["H", "6k", 0.2521, 0, 0.8169], ["H", "6k", 0.3488, 0, 0.5742], ["H", "6k", 0.3506, 0, 0.0794]], "relaxed_in": "r²SCAN", "starting_structure": "a measured one, of the deuterated compound, from the Crystallography Open Database"}, "ground_state": {"method": "r²SCAN", "program": "dft", "energy_above_hull_meV_per_atom": 22, "magnetic_order": "ferrimagnetic", "kind_of_order_is_decided_in_this_method": false}, "notes_on_the_results": {"notes": ["The electrons settled in another state when they were calculated again.", "The remaining notes are on the crystal's structure and ground state.", "The magnetic order is undecided, since the lowest states are too close to rank with confidence.", "In its magnetic order, a distortion shifts atoms by up to 0.01 Å, which is averaged out in the structure that is given."]}, "run_times": {"this_calculation": ["r²SCAN single point with electric field gradients, with its SCF unconverged, 8 runs (33 atoms, spin-polarised): from 11 min (196 k-points) to 28 min (320 k-points) on 16 vCPUs (AMD EPYC), summing to 2.6 h.", "r²SCAN single point with electric field gradients, 3 runs (33 atoms, spin-polarised): from 30 min (196 k-points) to 49 min (320 k-points) on 32 vCPUs, summing to 1.9 h.", "Together these used 101 vCPU-hours."]}}